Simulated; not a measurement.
{"formula": "NaCu2NbS4", "space_group": "Ama2", "property": "electronic permittivity and Born charges", "method": {"name": "HSE06 perturbation theory, with the ions held, on the structure from r²SCAN", "program": "dft", "known_error": "In our tests of HSE06 on 19 crystals without moments, the electronic permittivity was typically 2% from the measured one, and at worst 35% too low."}, "notes": ["The indices and the reflectance, at normal incidence, hold well below the gap and above the vibrations, and the polarisability is by Clausius and Mossotti's relation. A single permittivity is a mean over directions, and the single index and the reflectance follow from the mean electronic permittivity. The principal indices are listed lowest first, and the birefringence is their spread.", "Tensors have x along a and y in the plane of a and b, and a Born tensor is that of the atom at its site's listed position, with a row for each direction of the field. An element's sites are numbered in the structure's order.", "The structure's stability wasn't tested in HSE06.", "The remaining notes are on the crystal's structure and ground state.", "r²SCAN puts Cu's and Ag's filled d levels too high, so such a compound's gap is typically 0.6 to 1.1 eV too narrow, and can close."], "caution": "The crystal's structure or ground state is in some doubt; see the notes after the results.", "values": {"electronic_permittivity": 4.45, "refractive_index": 2.11, "principal_refractive_indices": [1.994, 2.074, 2.25], "birefringence": 0.257, "reflectance_below_the_gap": 0.127, "electronic_polarisability_Å3_per_formula_unit": 24.4, "electronic_permittivity_tensor": [[4.3, 0, 0], [0, 3.97, 0], [0, 0, 5.06]], "born_charges_e": [{"site": "Na", "mean": 1.39, "tensor": [[1.5, 0, 0], [0, 1.68, 0.15], [0, 0.12, 0.99]]}, {"site": "Cu1", "mean": 0.2, "tensor": [[0.14, 0.22, 0], [0.14, 0.03, 0], [0, 0, 0.44]]}, {"site": "Cu2", "mean": 0.21, "tensor": [[0.4, 0, 0], [0, 0.35, -0.07], [0, 0.05, -0.12]]}, {"site": "Nb", "mean": 2.39, "tensor": [[2.01, 0, 0], [0, 1.82, 0.66], [0, 0.74, 3.36]]}, {"site": "S1", "mean": -1.39, "tensor": [[-0.36, 0, 0], [0, -2.11, -0.98], [0, -1.42, -1.71]]}, {"site": "S2", "mean": -0.78, "tensor": [[-0.4, 0, 0], [0, -1.14, 0.43], [0, 0.56, -0.79]]}, {"site": "S3", "mean": -1.02, "tensor": [[-1.65, -0.06, 0.52], [0.07, -0.32, 0], [0.9, 0.19, -1.08]]}]}, "structure": {"cell": {"a": 7.526, "b": 18.361, "c": 5.542}, "sites": [["Na", "4b", 0.25, 0.171, 0], ["Cu", "4a", 0, 0, 0.0813], ["Cu", "4b", 0.25, 0.3971, 0.0673], ["Nb", "4b", 0.25, 0.3896, 0.5653], ["S", "4b", 0.25, 0.2936, 0.3066], ["S", "4b", 0.25, 0.4958, 0.3324], ["S", "8c", 0.0045, 0.3962, 0.8142]], "relaxed_in": "r²SCAN", "starting_structure": "a calculated one from the Materials Project"}, "ground_state": {"method": "r²SCAN", "program": "dft", "energy_above_hull_meV_per_atom": 24, "magnetic_order": "none"}, "notes_on_the_results": {"notes": ["The remaining notes are on the crystal's structure and ground state.", "In a separate calculation of its elastic constants at 0 K, a strain lowered the structure's energy, so it came out mechanically unstable. These values are for it undistorted."]}, "run_times": {"this_property": ["HSE06 single point (16 atoms, 20 k-points): 37 s on 16 vCPUs (Intel Xeon).", "HSE06 DFPT permittivity and Born charges with their ground state (16 atoms, 20 k-points, further k-points of its own for the field's response): 85 s on 32 vCPUs (Intel Xeon).", "Together these used 55 vCPU-minutes."]}}